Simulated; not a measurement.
{"formula": "LiV2F10·2H2O", "space_group": "P1", "property": "a calculation that gave no result", "of": {"calculation": "the peeling of one layer"}, "method": {"name": "the peeling of one layer, for the crystal as relaxed in r²SCAN+U+rVV10 (U = 1 eV on V)", "program": "The DFT code for the ground state"}, "notes": ["The remaining notes are on the crystal's structure and ground state.", "In our tests on five chlorides and bromides, the gap in r²SCAN with a U was up to 1.5 eV too narrow. We have tested no fluoride, whose gap may be several eV too narrow.", "r²SCAN+U+rVV10 can choose the wrong magnetic order, or give one to a crystal that really has none.", "A U can give moments to a compound with one d electron that really has none, as it does the metal SrVO₃, and VO₂, whose ions really pair."], "caution": "Some of these results are doubtful; see the notes after them.", "structure": {"cell": {"a": 5.43, "b": 4.984, "c": 7.625, "alpha": 81.4, "beta": 82.36, "gamma": 75.69}, "sites": [["Li", "1a", -0.0848, 0.0501, -0.012], ["V", "1a", 0.4525, 0.941, 0.784], ["V", "1a", 0.9991, 0.4469, 0.2866], ["O", "1a", 0.6306, 0.6729, 0.3377], ["O", "1a", 0.768, 0.6477, 0.7215], ["H", "1a", 0.5432, 0.7314, 0.2289], ["H", "1a", 0.5938, 0.8298, 0.4084], ["H", "1a", 0.752, 0.4537, 0.7527], ["H", "1a", 0.9432, 0.6598, 0.7311], ["F", "1a", -0.0185, 0.6722, 0.077], ["F", "1a", 0.0878, 0.7016, 0.3791], ["F", "1a", 0.1672, 0.1991, 0.8571], ["F", "1a", 0.2989, 0.2607, 0.2207], ["F", "1a", 0.251, 0.7267, 0.7328], ["F", "1a", 0.4664, 0.7806, 0.0138], ["F", "1a", 0.4838, 1.0868, 0.556], ["F", "1a", 0.6718, 0.1587, 0.8358], ["F", "1a", 0.836, 0.2398, 0.1902], ["F", "1a", 0.9606, 0.2525, 0.4904]], "relaxed_in": "r²SCAN+U+rVV10 (U = 1 eV on V)", "starting_structure": "a calculated one from the Materials Project"}, "ground_state": {"method": "r²SCAN+U+rVV10", "program": "dft", "energy_above_hull_meV_per_atom": 33, "magnetic_order": "ferromagnetic", "kind_of_order_is_decided_in_this_method": false}, "notes_on_the_results": {"notes": ["Those differ slightly, which adds to the error of any difference between the runs, and can by itself fail a check.", "One of the crystal's layers was to be taken out into vacuum, but its electrons with a U went into other orbitals than they fill in the crystal.", "The remaining notes are on the crystal's structure and ground state.", "The crystal's relaxation moved far from the starting structure.", "The magnetic order is undecided, since the lowest states are too close to rank with confidence.", "The gap depends on the order: in r²SCAN+U+rVV10 and on the same k-points, another state, with opposed spins and no net moment, has a gap that is 0.08 eV wider."]}, "run_times": {"this_calculation": ["r²SCAN+U+rVV10 single point (19 atoms, 210 k-points, spin-polarised): 57 s on 16 vCPUs (Intel Xeon).", "r²SCAN+U+rVV10 single point, 2 runs (19 atoms, 42 k-points, spin-polarised, cell with vacuum): 2.2 to 9.8 min each on 16 vCPUs (Intel Xeon).", "Together these used 3.5 vCPU-hours."]}}